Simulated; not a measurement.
{"formula": "Zn2MnWN4", "space_group": "I-42m", "property": "infrared spectrum", "method": {"name": "r²SCAN, from the harmonic vibrations at Γ and the Born charges, with those charges from Berry phases, and with the electronic permittivity in HSE06", "program": "dft", "known_error": "In our tests of r²SCAN on 200 measured infrared and Raman lines of 41 crystals, half of the frequencies were within 1.6% and nine in ten within 7%, soft ones worst, but no intensity was compared with a measurement; none of those tests was on a magnet."}, "notes": ["In our tests HSE06's electronic permittivity was 5% below the measured one in MnO, and 7 to 25% below PBEsol+U's in four oxides.", "By symmetry, the optical modes are 2A1 + 2B1, seen in Raman spectra alone; 4B2 + 6E, seen in both Raman and infrared spectra; and A2, seen in neither.", "Only a few kinds of bond are examined in naming a mode's motion, so it may also stretch others.", "The magnetic order has less symmetry than the atoms, and the modes are averaged over its domains, so any splitting that it causes is left out.", "The lines are at their harmonic, transverse frequencies. Stability away from Γ wasn't calculated. Intensities are areas, averaged over directions and for a mole of the formula as it's written. A relative one has the largest as 100, and is null where symmetry forbids the line. Brackets give the direction of the field that is absorbed. Only the main shares of the kinetic energy are given.", "The values leave out spin–orbit coupling.", "The remaining notes are on the crystal's structure and ground state.", "r²SCAN can choose the wrong magnetic order, or give one to a crystal that really has none."], "caution": "The crystal's structure or ground state is in some doubt; see the notes after the results.", "values": {"infrared_active_lines": 10, "strongest_line_cm-1": 699, "its_intensity_km_per_mol": 4051, "total_intensity_km_per_mol": 8415, "highest_polar_longitudinal_frequency_cm-1": 820, "lines": [{"frequency_cm-1": 146, "symmetry": "E (⊥ c)", "relative_intensity": 0, "raman_active": true, "kinetic_energy": "Zn 57%, Mn 25%"}, {"frequency_cm-1": 151, "symmetry": "B1", "relative_intensity": null, "raman_active": true, "kinetic_energy": "Zn 97%"}, {"frequency_cm-1": 159, "symmetry": "B2 (∥ c)", "relative_intensity": 0, "raman_active": true, "kinetic_energy": "Mn 69%, W 27%"}, {"frequency_cm-1": 168, "symmetry": "E (⊥ c)", "relative_intensity": 0, "raman_active": true, "kinetic_energy": "Zn 66%, W 18%"}, {"frequency_cm-1": 224, "symmetry": "B2 (∥ c)", "relative_intensity": 5, "raman_active": true, "kinetic_energy": "Zn 67%, W 18%"}, {"frequency_cm-1": 224, "symmetry": "E (⊥ c)", "relative_intensity": 6, "raman_active": true, "kinetic_energy": "Mn 42%, Zn 38%, W 17%"}, {"frequency_cm-1": 435, "symmetry": "E (⊥ c)", "relative_intensity": 8, "raman_active": true, "kinetic_energy": "N 89%"}, {"frequency_cm-1": 438, "symmetry": "E (⊥ c)", "relative_intensity": 25, "raman_active": true, "kinetic_energy": "N 91%"}, {"frequency_cm-1": 443, "symmetry": "B2 (∥ c)", "relative_intensity": 19, "raman_active": true, "kinetic_energy": "N 89%"}, {"frequency_cm-1": 491, "symmetry": "A2", "relative_intensity": null, "raman_active": false, "kinetic_energy": "N 100%"}, {"frequency_cm-1": 517, "symmetry": "A1", "relative_intensity": null, "raman_active": true, "kinetic_energy": "N 100%"}, {"frequency_cm-1": 537, "symmetry": "B1", "relative_intensity": null, "raman_active": true, "kinetic_energy": "N 97%"}, {"frequency_cm-1": 694, "symmetry": "B2 (∥ c)", "relative_intensity": 43, "raman_active": true, "kinetic_energy": "N 91%", "motion": "stretches W–N"}, {"frequency_cm-1": 699, "symmetry": "E (⊥ c)", "relative_intensity": 100, "raman_active": true, "kinetic_energy": "N 91%", "motion": "stretches W–N"}, {"frequency_cm-1": 868, "symmetry": "A1", "relative_intensity": null, "raman_active": true, "kinetic_energy": "N 100%", "motion": "stretches W–N"}]}, "structure": {"cell": {"a": 4.674, "c": 9.058}, "sites": [["Zn", "4d", 0, 0.5, 0.25], ["Mn", "2a", 0, 0, 0], ["W", "2b", 0, 0, 0.5], ["N", "8i", 0.2313, 0.2313, 0.3803]], "relaxed_in": "r²SCAN", "starting_structure": "a calculated one from the Alexandria database"}, "ground_state": {"method": "r²SCAN", "program": "dft", "energy_above_hull_meV_per_atom": 13, "magnetic_order": "antiferromagnetic"}, "notes_on_the_results": {"notes": ["The Born charges, as means over directions and each element's atoms, are 2.22 for Zn, 2.04 for Mn, 4.23 for W and −2.68 for N. A line's dipole needn't follow from the mean Born charges, since their principal values run from 1.23 to 2.44 for Mn and from −4.54 to −1.73 for N.", "The remaining notes are on the crystal's structure and ground state.", "Without a U, the gap in r²SCAN of a compound with moments on an open d shell can be several times too narrow."]}, "run_times": {"this_property": ["r²SCAN finite-difference Γ-point phonons with their ground state (16 atoms, 72 k-points, spin-polarised): 1.8 min on 16 vCPUs (AMD EPYC).", "r²SCAN single point with Berry-phase polarisation, 5 runs (16 atoms, 5×5×5 k-mesh, spin-polarised): 32 to 50 s each on 4 vCPUs (Intel Xeon), summing to 3.9 min.", "r²SCAN single point with Berry-phase polarisation, 13 runs (16 atoms, 5×5×5 k-mesh, spin-polarised): 12 to 31 s each on 16 vCPUs, summing to 4.6 min.", "HSE06 single point (16 atoms, 36 k-points, spin-polarised): 62 s on 16 vCPUs (Intel Xeon).", "HSE06 DFPT permittivity and Born charges with their ground state (16 atoms, 36 k-points, further k-points of its own for the field's response, spin-polarised): 4.9 min on 32 vCPUs (Intel Xeon).", "Together these used 4.9 vCPU-hours."]}}